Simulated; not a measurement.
{"formula": "TiSb2", "space_group": "Pnma", "property": "Mössbauer parameters", "of": {"nucleus": "121Sb"}, "method": {"name": "r²SCAN", "program": "dft", "known_error": "In our tests its isomer shifts missed 16 measured ones by 0.5 mm/s on average, and its quadrupole couplings missed 83 measured ones of various elements, three of them Sb's, by 10% in the median."}, "notes": ["The parameters are for atoms at rest. Velocities are for the γ ray of 37.13 keV. The coupling is eQVzz, for the ground level's tabulated quadrupole moment Q of −543 mb (Stone, IAEA, INDC(NDS)-0833, 2021). A site's number counts its element's sites in the structure's order.", "The isomer shift is against InSb, from the density at the nucleus by a straight line that is fitted to the measured shifts of 16 sites. In our tests that line put InSb itself at +0.47 mm/s, and not at zero. How well it ranks similar crystals hasn't been tested.", "Spin–orbit coupling is left out, which can move the gradients at and beside Sb. In our tests it moved some heavy elements' by next to nothing, and Bi's in Bi₂Se₃ by over half."], "structure": {"cell": {"a": 7.313, "b": 3.904, "c": 9.229}, "sites": [["Ti", "4c", 0.2447, 0.25, 0.1604], ["Sb", "4c", 0.0589, 0.25, 0.8508], ["Sb", "4c", 0.137, 0.25, 0.4532]], "relaxed_in": "r²SCAN", "starting_structure": "a guess, made by putting other elements into a known structure and scaling its cell"}, "values": {"sites": {"Sb1": {"isomer_shift_mm_per_s": -0.29, "quadrupole_coupling_mm_per_s": -3.85, "Vzz_1e21_V_per_m2": 8.78, "asymmetry": 0.4, "Vzz_axis": "at 59° to its shortest bond (to Ti)"}, "Sb2": {"isomer_shift_mm_per_s": -0.67, "quadrupole_coupling_mm_per_s": 11.74, "Vzz_1e21_V_per_m2": -26.8, "asymmetry": 0.46, "Vzz_axis": "at 33° to its shortest bond (to Ti)"}}, "mean_isomer_shift_mm_per_s": -0.48}, "ground_state": {"method": "r²SCAN", "program": "dft", "energy_above_hull_meV_per_atom": 66, "magnetic_order": "none"}, "notes_on_the_results": {"notes": ["By Löwdin's projections, Sb1's valence shell holds 1.70 s and 3.57 p electrons, of which the p orbital along the axis of Vzz holds 1.14 electrons, and the two across it 1.21 each on average; Sb2's valence shell holds 1.66 s and 3.39 p electrons, of which the p orbital along the axis of Vzz holds 1.32 electrons, and the two across it 1.03 each on average. These counts move charge from anions to cations, so they compare only between sites with like neighbours, and to about 0.03 electron. In our tests such counts followed large changes of a gradient, but not always those of about 10%. In a few test crystals an s electron was worth about −19 mm/s of shift, and a p electron +1.", "The remaining notes are on the crystal's structure and ground state.", "The crystal lies 66 meV per atom above another structure of this formula, a measured one (COD 8100156) in space group I4/mcm."]}, "run_times": {"this_property": ["r²SCAN single point with electric field gradients (12 atoms, 720 k-points): 19 s on 16 vCPUs (Intel Xeon).", "r²SCAN single point with electric field gradients (12 atoms, 320 k-points): 49 s on 4 vCPUs (Intel Xeon).", "r²SCAN single point (12 atoms, 320 k-points): 72 s on 4 vCPUs (Intel Xeon).", "Together these used 13 vCPU-minutes."]}}